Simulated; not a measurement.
{"material": "amorphous In₀.₈La₀.₂O₁.₅ on 4H-SiC", "family": "amorphous insulators on GaN and silicon carbide", "design": {"channel": "4H-SiC", "host": "In", "guest": "La", "share": 0.2, "nitrogen": 0}, "what": "one periodic stack of amorphous In₀.₈La₀.₂O₁.₅ and 4H-SiC(0001), with two interfaces", "formula": "In32La8C120H24O72Si120", "method": "Quenched from the melt with the learned potential PET-MAD, and partly relaxed in r²SCAN with the channel's inner planes held. The barriers use this stack's line-up, HSE06 edges for the channel, and dielectric-dependent PBE0 edges for the vibrating glass. The channel is two mirrored halves, whose backs are capped with hydrogen and face each other across a gap.", "check_against_measurements": {"summary": "Barriers for holes were compared with 18 photoemission values from three groups, mostly of simple oxides on GaN. A change of insulator within one group's values was 0.63 eV off, against 1.03 eV for predicting no change, but among the metal oxides alone it was hardly better than predicting no change. Barriers for electrons failed the same check (1.6 eV off, no better than no change), and oxynitrides, the interface's own dipole and the other properties are unchecked.", "properties": {"barrier for holes": {"bar": "missed, with an error in a change of 0.63 eV, where 0.5 was allowed and predicting no change gives 1.03", "least_change_taken_as_resolved": "0.65 eV"}}, "failed": {"barrier for electrons": "an error in a change of 1.63 eV, against a bar of 0.50 and 1.60 for predicting no change"}}, "known_limit": "Against 12 measured cases on GaN and SiC, ten of this method's conduction edges were within about 0.8 eV, as often high as low. MgO's was about 3 eV too low, and that of an oxide of Al and Ti 1.5 eV too high. So a change in the barrier for electrons between insulators was no better than predicting none.", "caveats": ["By our own rule, a cell is partly crystallised if its cations' strongest Bragg peak is over half a perfect crystal's. Glassy ones have 0.15 to 0.4 of it, and some lie between.", "The hybrid's gaps of these glasses can miss those of real films by about 2 eV either way. Silica's is 9.9 eV against a measured 8.9 (Afanas'ev and Stesmans, 2000), and MgO's barriers on GaN are 2.3 eV for holes and 0.1 for electrons, against a measured 1.2 and 2.8 (Supardan and colleagues, 2019)."], "quench_ps": 13.8, "partly_crystallised": false, "strongest_bragg_peak_of_the_cations": 0.274, "barriers_ev": {"electrons": -2.277, "holes": 2.319}, "r2scan_gap_at_one_k_point_ev": 0.713, "largest_force_left_ev_angstrom": 0.112, "structure_from_learned_potential": {"lattice_angstrom": [[9.228, 5.328, 0.0], [-9.228, 5.328, 0.0], [0.0, 0.0, 45.246]], "sites_fractional": [["Si", 0.9983, 0.504, 0.6066], ["Si", 0.1638, 0.8344, 0.6046], ["Si", 0.0004, 0.0057, 0.6064], ["Si", 0.1625, 0.336, 0.6055], ["Si", 0.3315, 0.6684, 0.6055], ["Si", 0.3338, 0.1765, 0.6053], ["Si", 0.499, 0.5046, 0.6043], ["Si", 0.6657, 0.8386, 0.6057], ["Si", 0.4935, 0.9998, 0.6082], ["Si", 0.6646, 0.3389, 0.6058], ["Si", 0.8328, 0.6719, 0.6055], ["Si", 0.8323, 0.17, 0.6065], ["C", 0.1643, 0.6678, 0.5916], ["C", 0.331, 0.0049, 0.5925], ["C", 0.1647, 0.1703, 0.5917], ["C", 0.3306, 0.5006, 0.5915], ["C", 0.4987, 0.8368, 0.5919], ["C", 0.5006, 0.3384, 0.591], ["C", 0.6665, 0.6713, 0.5917], ["C", 0.834, 0.0047, 0.5922], ["C", 0.6638, 0.1688, 0.5936], ["C", 0.8327, 0.5044, 0.592], ["C", 0.9981, 0.8379, 0.5918], ["C", 0.9972, 0.337, 0.5921], ["Si", 0.1661, 0.6665, 0.5501], ["Si", 0.3333, 0.0009, 0.5505], ["Si", 0.166, 0.1669, 0.5501], ["Si", 0.3327, 0.4999, 0.55], ["Si", 0.4998, 0.8343, 0.5505], ["Si", 0.5002, 0.3339, 0.5497], ["Si", 0.6667, 0.6675, 0.55], ["Si", 0.8335, 0.001, 0.5504], ["Si", 0.6659, 0.1666, 0.551], ["Si", 0.8334, 0.5008, 0.5503], ["Si", 0.9995, 0.8342, 0.5501], ["Si", 0.9994, 0.334, 0.5503], ["C", 0.1667, 0.5, 0.5362], ["C", 0.3333, 0.8333, 0.5362], ["C", 0.1667, 1.0, 0.5362], ["C", 0.3333, 0.3333, 0.5362], ["C", 0.5, 0.6667, 0.5362], ["C", 0.5, 0.1667, 0.5362], ["C", 0.6667, 0.5, 0.5362], ["C", 0.8333, 0.8333, 0.5362], ["C", 0.6667, 1.0, 0.5362], ["C", 0.8333, 0.3333, 0.5362], ["C", 0.0, 0.6667, 0.5362], ["C", 0.0, 0.1667, 0.5362], ["Si", 0.1667, 0.5, 0.4944], ["Si", 0.3333, 0.8333, 0.4944], ["Si", 0.1667, 1.0, 0.4944], ["Si", 0.3333, 0.3333, 0.4944], ["Si", 0.5, 0.6667, 0.4944], ["Si", 0.5, 0.1667, 0.4944], ["Si", 0.6667, 0.5, 0.4944], ["Si", 0.8333, 0.8333, 0.4944], ["Si", 0.6667, 1.0, 0.4944], ["Si", 0.8333, 0.3333, 0.4944], ["Si", 0.0, 0.6667, 0.4944], ["Si", 0.0, 0.1667, 0.4944], ["C", 0.1667, 0.6667, 0.4804], ["C", 0.3333, 0.0, 0.4804], ["C", 0.1667, 0.1667, 0.4804], ["C", 0.3333, 0.5, 0.4804], ["C", 0.5, 0.8333, 0.4804], ["C", 0.5, 0.3333, 0.4804], ["C", 0.6667, 0.6667, 0.4804], ["C", 0.8333, 0.0, 0.4804], ["C", 0.6667, 0.1667, 0.4804], ["C", 0.8333, 0.5, 0.4804], ["C", 0.0, 0.8333, 0.4804], ["C", 0.0, 0.3333, 0.4804], ["Si", 0.1667, 0.6667, 0.4387], ["Si", 0.3333, 0.0, 0.4387], ["Si", 0.1667, 0.1667, 0.4387], ["Si", 0.3333, 0.5, 0.4387], ["Si", 0.5, 0.8333, 0.4387], ["Si", 0.5, 0.3333, 0.4387], ["Si", 0.6667, 0.6667, 0.4387], ["Si", 0.8333, 0.0, 0.4387], ["Si", 0.6667, 0.1667, 0.4387], ["Si", 0.8333, 0.5, 0.4387], ["Si", 0.0, 0.8333, 0.4387], ["Si", 0.0, 0.3333, 0.4387], ["C", 1.0, 0.5, 0.4249], ["C", 0.1667, 0.8333, 0.4249], ["C", 0.0, 0.0, 0.4249], ["C", 0.1667, 0.3333, 0.4249], ["C", 0.3333, 0.6667, 0.4249], ["C", 0.3333, 0.1667, 0.4249], ["C", 0.5, 0.5, 0.4249], ["C", 0.6667, 0.8333, 0.4249], ["C", 0.5, 1.0, 0.4249], ["C", 0.6667, 0.3333, 0.4249], ["C", 0.8333, 0.6667, 0.4249], ["C", 0.8333, 0.1667, 0.4249], ["Si", 1.0, 0.5, 0.3831], ["Si", 0.1667, 0.8333, 0.3831], ["Si", 0.0, 0.0, 0.3831], ["Si", 0.1667, 0.3333, 0.3831], ["Si", 0.3333, 0.6667, 0.3831], ["Si", 0.3333, 0.1667, 0.3831], ["Si", 0.5, 0.5, 0.3831], ["Si", 0.6667, 0.8333, 0.3831], ["Si", 0.5, 1.0, 0.3831], ["Si", 0.6667, 0.3333, 0.3831], ["Si", 0.8333, 0.6667, 0.3831], ["Si", 0.8333, 0.1667, 0.3831], ["C", 0.1667, 0.6667, 0.3691], ["C", 0.3333, 0.0, 0.3691], ["C", 0.1667, 0.1667, 0.3691], ["C", 0.3333, 0.5, 0.3691], ["C", 0.5, 0.8333, 0.3691], ["C", 0.5, 0.3333, 0.3691], ["C", 0.6667, 0.6667, 0.3691], ["C", 0.8333, 0.0, 0.3691], ["C", 0.6667, 0.1667, 0.3691], ["C", 0.8333, 0.5, 0.3691], ["C", 0.0, 0.8333, 0.3691], ["C", 0.0, 0.3333, 0.3691], ["H", 0.1667, 0.6667, 0.3455], ["H", 0.3333, 0.0, 0.3455], ["H", 0.1667, 0.1667, 0.3455], ["H", 0.3333, 0.5, 0.3455], ["H", 0.5, 0.8333, 0.3455], ["H", 0.5, 0.3333, 0.3455], ["H", 0.6667, 0.6667, 0.3455], ["H", 0.8333, 0.0, 0.3455], ["H", 0.6667, 0.1667, 0.3455], ["H", 0.8333, 0.5, 0.3455], ["H", 0.0, 0.8333, 0.3455], ["H", 0.0, 0.3333, 0.3455], ["Si", 0.9971, 0.4985, 0.9983], ["Si", 0.1638, 0.828, 0.9985], ["Si", 0.0003, 0.0017, 0.9972], ["Si", 0.1644, 0.3332, 0.0024], ["Si", 0.3296, 0.663, 0.9993], ["Si", 0.3316, 0.1625, 0.0009], ["Si", 0.5026, 0.5027, 0.0026], ["Si", 0.6646, 0.8311, 0.9991], ["Si", 0.4992, 0.9973, 0.9996], ["Si", 0.665, 0.3351, 0.9986], ["Si", 0.834, 0.6693, 0.9984], ["Si", 0.8305, 0.1669, 0.0006], ["C", 0.1645, 0.6638, 0.0134], ["C", 0.332, 0.9958, 0.0133], ["C", 0.1654, 0.1652, 0.0141], ["C", 0.3326, 0.5003, 0.0147], ["C", 0.4977, 0.8306, 0.0132], ["C", 0.4983, 0.3317, 0.0142], ["C", 0.6687, 0.6692, 0.0145], ["C", 0.8324, 0.9991, 0.0126], ["C", 0.6636, 0.1664, 0.0134], ["C", 0.832, 0.5005, 0.0128], ["C", 0.0013, 0.8358, 0.0126], ["C", 0.9971, 0.3329, 0.0143], ["Si", 0.166, 0.6661, 0.0551], ["Si", 0.3329, 0.9988, 0.0553], ["Si", 0.166, 0.1657, 0.0556], ["Si", 0.3331, 0.5005, 0.056], ["Si", 0.4995, 0.8328, 0.0552], ["Si", 0.5, 0.3329, 0.0557], ["Si", 0.6677, 0.6676, 0.0557], ["Si", 0.8335, 0.9995, 0.0549], ["Si", 0.666, 0.1668, 0.0553], ["Si", 0.8332, 0.5002, 0.0548], ["Si", 0.0003, 0.834, 0.0547], ["Si", 0.9991, 0.3335, 0.0557], ["C", 0.1667, 0.5, 0.0694], ["C", 0.3333, 0.8333, 0.0694], ["C", 0.1667, 1.0, 0.0694], ["C", 0.3333, 0.3333, 0.0694], ["C", 0.5, 0.6667, 0.0694], ["C", 0.5, 0.1667, 0.0694], ["C", 0.6667, 0.5, 0.0694], ["C", 0.8333, 0.8333, 0.0694], ["C", 0.6667, 1.0, 0.0694], ["C", 0.8333, 0.3333, 0.0694], ["C", 0.0, 0.6667, 0.0694], ["C", 0.0, 0.1667, 0.0694], ["Si", 0.1667, 0.5, 0.1113], ["Si", 0.3333, 0.8333, 0.1113], ["Si", 0.1667, 1.0, 0.1113], ["Si", 0.3333, 0.3333, 0.1113], ["Si", 0.5, 0.6667, 0.1113], ["Si", 0.5, 0.1667, 0.1113], ["Si", 0.6667, 0.5, 0.1113], ["Si", 0.8333, 0.8333, 0.1113], ["Si", 0.6667, 1.0, 0.1113], ["Si", 0.8333, 0.3333, 0.1113], ["Si", 0.0, 0.6667, 0.1113], ["Si", 0.0, 0.1667, 0.1113], ["C", 0.1667, 0.6667, 0.1252], ["C", 0.3333, 0.0, 0.1252], ["C", 0.1667, 0.1667, 0.1252], ["C", 0.3333, 0.5, 0.1252], ["C", 0.5, 0.8333, 0.1252], ["C", 0.5, 0.3333, 0.1252], ["C", 0.6667, 0.6667, 0.1252], ["C", 0.8333, 0.0, 0.1252], ["C", 0.6667, 0.1667, 0.1252], ["C", 0.8333, 0.5, 0.1252], ["C", 0.0, 0.8333, 0.1252], ["C", 0.0, 0.3333, 0.1252], ["Si", 0.1667, 0.6667, 0.167], ["Si", 0.3333, 0.0, 0.167], ["Si", 0.1667, 0.1667, 0.167], ["Si", 0.3333, 0.5, 0.167], ["Si", 0.5, 0.8333, 0.167], ["Si", 0.5, 0.3333, 0.167], ["Si", 0.6667, 0.6667, 0.167], ["Si", 0.8333, 0.0, 0.167], ["Si", 0.6667, 0.1667, 0.167], ["Si", 0.8333, 0.5, 0.167], ["Si", 0.0, 0.8333, 0.167], ["Si", 0.0, 0.3333, 0.167], ["C", 1.0, 0.5, 0.1807], ["C", 0.1667, 0.8333, 0.1807], ["C", 0.0, 0.0, 0.1807], ["C", 0.1667, 0.3333, 0.1807], ["C", 0.3333, 0.6667, 0.1807], ["C", 0.3333, 0.1667, 0.1807], ["C", 0.5, 0.5, 0.1807], ["C", 0.6667, 0.8333, 0.1807], ["C", 0.5, 1.0, 0.1807], ["C", 0.6667, 0.3333, 0.1807], ["C", 0.8333, 0.6667, 0.1807], ["C", 0.8333, 0.1667, 0.1807], ["Si", 1.0, 0.5, 0.2226], ["Si", 0.1667, 0.8333, 0.2226], ["Si", 0.0, 0.0, 0.2226], ["Si", 0.1667, 0.3333, 0.2226], ["Si", 0.3333, 0.6667, 0.2226], ["Si", 0.3333, 0.1667, 0.2226], ["Si", 0.5, 0.5, 0.2226], ["Si", 0.6667, 0.8333, 0.2226], ["Si", 0.5, 1.0, 0.2226], ["Si", 0.6667, 0.3333, 0.2226], ["Si", 0.8333, 0.6667, 0.2226], ["Si", 0.8333, 0.1667, 0.2226], ["C", 0.1667, 0.6667, 0.2365], ["C", 0.3333, 0.0, 0.2365], ["C", 0.1667, 0.1667, 0.2365], ["C", 0.3333, 0.5, 0.2365], ["C", 0.5, 0.8333, 0.2365], ["C", 0.5, 0.3333, 0.2365], ["C", 0.6667, 0.6667, 0.2365], ["C", 0.8333, 0.0, 0.2365], ["C", 0.6667, 0.1667, 0.2365], ["C", 0.8333, 0.5, 0.2365], ["C", 0.0, 0.8333, 0.2365], ["C", 0.0, 0.3333, 0.2365], ["H", 0.1667, 0.6667, 0.2602], ["H", 0.3333, 0.0, 0.2602], ["H", 0.1667, 0.1667, 0.2602], ["H", 0.3333, 0.5, 0.2602], ["H", 0.5, 0.8333, 0.2602], ["H", 0.5, 0.3333, 0.2602], ["H", 0.6667, 0.6667, 0.2602], ["H", 0.8333, 0.0, 0.2602], ["H", 0.6667, 0.1667, 0.2602], ["H", 0.8333, 0.5, 0.2602], ["H", 0.0, 0.8333, 0.2602], ["H", 0.0, 0.3333, 0.2602], ["O", 0.3217, 0.8148, 0.9094], ["O", 0.0917, 0.389, 0.9097], ["In", 0.9079, 0.3556, 0.8868], ["La", 0.887, 0.914, 0.7491], ["In", 0.8313, 0.8548, 0.6719], ["O", 0.0198, 0.9016, 0.8777], ["O", 0.9129, 0.0477, 0.8279], ["La", 0.8241, 0.9565, 0.8751], ["In", 0.7791, 0.166, 0.7316], ["O", 0.5936, 0.8812, 0.8469], ["O", 0.8348, 0.6794, 0.6424], ["O", 0.3268, 0.1531, 0.9644], ["In", 0.6523, 0.1727, 0.9377], ["In", 0.5287, 0.6516, 0.8596], ["O", 0.6459, 0.138, 0.8154], ["La", 0.1217, 0.9908, 0.8248], ["O", 0.742, 0.331, 0.7507], ["In", 0.1481, 0.6163, 0.9317], ["O", 0.832, 0.5158, 0.6935], ["In", 0.4876, 0.8162, 0.935], ["O", 0.505, 0.5065, 0.9667], ["O", 0.9788, 0.3406, 0.703], ["O", 0.6527, 0.8112, 0.7804], ["O", 0.1973, 0.584, 0.8038], ["O", 0.4731, 0.4226, 0.8584], ["In", 0.5018, 0.5633, 0.7274], ["O", 0.3303, 0.6628, 0.6407], ["O", 0.2784, 0.4287, 0.7533], ["O", 0.4396, 0.4527, 0.9109], ["O", 0.8431, 0.0204, 0.7031], ["O", 0.7408, 0.5698, 0.9027], ["In", 0.4005, 0.6568, 0.7841], ["O", 0.6521, 0.1709, 0.6966], ["O", 0.9972, 0.4931, 0.9626], ["O", 0.6995, 0.6225, 0.7503], ["O", 0.1799, 0.2014, 0.697], ["In", 0.9952, 0.1934, 0.9372], ["O", 0.3411, 0.5406, 0.6954], ["O", 0.4975, 0.3823, 0.7022], ["In", 0.174, 0.5269, 0.7229], ["O", 0.8553, 0.1156, 0.7686], ["O", 0.3846, 0.1289, 0.8286], ["O", 0.0979, 0.0958, 0.7741], ["O", 0.4322, 0.2614, 0.769], ["O", 0.2254, 0.7537, 0.6974], ["O", 0.2604, 0.9023, 0.78], ["In", 0.9982, 0.1859, 0.6746], ["O", 0.1537, 0.3314, 0.6419], ["In", 0.5421, 0.2339, 0.7273], ["In", 0.5674, 0.3668, 0.8918], ["O", 0.6431, 0.6916, 0.6924], ["O", 0.3819, 0.7134, 0.7415], ["La", 0.4757, 0.8052, 0.675], ["O", 0.5039, 0.9922, 0.9626], ["O", 0.8253, 0.1706, 0.9643], ["O", 0.6716, 0.8459, 0.6416], ["O", 0.027, 0.5929, 0.8907], ["O", 0.3195, 0.0684, 0.7224], ["O", 0.501, 0.5082, 0.6405], ["O", 0.1636, 0.8187, 0.9623], ["In", 0.8116, 0.3263, 0.6696], ["O", 0.7917, 0.1397, 0.9062], ["O", 0.9539, 0.6, 0.8313], ["In", 0.0879, 0.7002, 0.7926], ["O", 0.6655, 0.3536, 0.6421], ["O", 0.6529, 0.8201, 0.9627], ["In", 0.158, 0.6183, 0.8511], ["In", 0.2534, 0.3583, 0.8787], ["In", 0.0256, 0.678, 0.6731], ["In", 0.2492, 0.215, 0.7425], ["In", 0.7836, 0.3678, 0.8257], ["O", 0.6556, 0.3325, 0.9626], ["O", 0.477, 0.1482, 0.9073], ["In", 0.6603, 0.5196, 0.6699], ["O", 0.941, 0.7829, 0.7865], ["O", 0.2074, 0.2538, 0.8338], ["In", 0.7171, 0.6575, 0.8007], ["O", 0.4755, 0.9865, 0.6437], ["O", 0.3367, 0.2004, 0.6411], ["La", 0.1958, 0.9755, 0.9251], ["O", 0.9917, 0.8391, 0.6969], ["O", 0.1669, 0.1822, 0.9103], ["O", 0.4834, 0.5646, 0.8106], ["O", 0.9877, 0.5027, 0.6432], ["In", 0.3299, 0.3749, 0.669], ["O", 0.5354, 0.0389, 0.7498], ["O", 0.8333, 0.6817, 0.9631], ["In", 0.6647, 0.6481, 0.9362], ["In", 0.8392, 0.5447, 0.7402], ["La", 0.46, 0.9966, 0.8626], ["In", 0.4663, 0.0955, 0.7886], ["In", 0.3327, 0.3307, 0.9452], ["O", 0.8404, 0.1768, 0.6431], ["In", 0.7162, 0.9913, 0.8067], ["O", 0.3259, 0.6575, 0.9625], ["O", 0.0099, 0.0191, 0.9607], ["O", 0.7108, 0.3182, 0.8694], ["La", 0.2358, 0.015, 0.6746], ["O", 0.3085, 0.5686, 0.8663], ["O", 0.0547, 0.6088, 0.749], ["In", 0.4337, 0.3439, 0.8154], ["O", 0.6114, 0.7695, 0.9036], ["O", 0.1648, 0.3373, 0.9661], ["O", 0.0046, 0.0131, 0.6434], ["O", 0.2364, 0.8389, 0.8422], ["In", 0.8973, 0.6764, 0.871], ["O", 0.6618, 0.4408, 0.8061], ["O", 0.1523, 0.8273, 0.6404], ["In", 0.3155, 0.8736, 0.7375], ["O", 0.9696, 0.3561, 0.8418], ["O", 0.7505, 0.7278, 0.8465], ["La", 0.0626, 0.2851, 0.8007]]}, "structure_after_r2scan": {"lattice_angstrom": [[9.228, 5.328, 0.0], [-9.228, 5.328, 0.0], [0.0, 0.0, 45.246]], "sites_fractional": [["Si", 0.9995, 0.502, 0.6064], ["Si", 0.1644, 0.8322, 0.6046], ["Si", 0.0019, 0.0039, 0.6061], ["Si", 0.1642, 0.3345, 0.6055], ["Si", 0.3323, 0.6663, 0.6055], ["Si", 0.3347, 0.1745, 0.6049], ["Si", 0.5007, 0.5031, 0.6044], ["Si", 0.668, 0.8369, 0.6056], ["Si", 0.4941, 0.9978, 0.6084], ["Si", 0.6657, 0.3363, 0.6059], ["Si", 0.8341, 0.6697, 0.6053], ["Si", 0.834, 0.1679, 0.6064], ["C", 0.1655, 0.6665, 0.5917], ["C", 0.3318, 0.003, 0.5926], ["C", 0.1659, 0.1691, 0.5916], ["C", 0.3321, 0.4995, 0.5917], ["C", 0.4999, 0.8353, 0.5923], ["C", 0.5018, 0.3369, 0.5911], ["C", 0.6677, 0.6697, 0.5918], ["C", 0.8351, 0.003, 0.5922], ["C", 0.6647, 0.1666, 0.5939], ["C", 0.8334, 0.5023, 0.5921], ["C", 0.9992, 0.836, 0.5919], ["C", 0.9985, 0.3353, 0.5922], ["Si", 0.1662, 0.6661, 0.55], ["Si", 0.3334, 0.0005, 0.5505], ["Si", 0.1662, 0.1667, 0.55], ["Si", 0.3329, 0.4996, 0.55], ["Si", 0.5001, 0.834, 0.5505], ["Si", 0.5005, 0.3338, 0.5497], ["Si", 0.6669, 0.6671, 0.55], ["Si", 0.8338, 0.0007, 0.5503], ["Si", 0.666, 0.1661, 0.5509], ["Si", 0.8334, 0.5004, 0.5502], ["Si", 0.9996, 0.8339, 0.55], ["Si", 0.9997, 0.3338, 0.5503], ["C", 0.1667, 0.5, 0.5362], ["C", 0.3333, 0.8333, 0.5362], ["C", 0.1667, 1.0, 0.5362], ["C", 0.3333, 0.3333, 0.5362], ["C", 0.5, 0.6667, 0.5362], ["C", 0.5, 0.1667, 0.5362], ["C", 0.6667, 0.5, 0.5362], ["C", 0.8333, 0.8333, 0.5362], ["C", 0.6667, 1.0, 0.5362], ["C", 0.8333, 0.3333, 0.5362], ["C", 0.0, 0.6667, 0.5362], ["C", 0.0, 0.1667, 0.5362], ["Si", 0.1667, 0.5, 0.4944], ["Si", 0.3333, 0.8333, 0.4944], ["Si", 0.1667, 1.0, 0.4944], ["Si", 0.3333, 0.3333, 0.4944], ["Si", 0.5, 0.6667, 0.4944], ["Si", 0.5, 0.1667, 0.4944], ["Si", 0.6667, 0.5, 0.4944], ["Si", 0.8333, 0.8333, 0.4944], ["Si", 0.6667, 1.0, 0.4944], ["Si", 0.8333, 0.3333, 0.4944], ["Si", 0.0, 0.6667, 0.4944], ["Si", 0.0, 0.1667, 0.4944], ["C", 0.1667, 0.6667, 0.4804], ["C", 0.3333, 0.0, 0.4804], ["C", 0.1667, 0.1667, 0.4804], ["C", 0.3333, 0.5, 0.4804], ["C", 0.5, 0.8333, 0.4804], ["C", 0.5, 0.3333, 0.4804], ["C", 0.6667, 0.6667, 0.4804], ["C", 0.8333, 0.0, 0.4804], ["C", 0.6667, 0.1667, 0.4804], ["C", 0.8333, 0.5, 0.4804], ["C", 0.0, 0.8333, 0.4804], ["C", 0.0, 0.3333, 0.4804], ["Si", 0.1667, 0.6667, 0.4387], ["Si", 0.3333, 0.0, 0.4387], ["Si", 0.1667, 0.1667, 0.4387], ["Si", 0.3333, 0.5, 0.4387], ["Si", 0.5, 0.8333, 0.4387], ["Si", 0.5, 0.3333, 0.4387], ["Si", 0.6667, 0.6667, 0.4387], ["Si", 0.8333, 0.0, 0.4387], ["Si", 0.6667, 0.1667, 0.4387], ["Si", 0.8333, 0.5, 0.4387], ["Si", 0.0, 0.8333, 0.4387], ["Si", 0.0, 0.3333, 0.4387], ["C", 1.0, 0.5, 0.4249], ["C", 0.1667, 0.8333, 0.4249], ["C", 0.0, 0.0, 0.4249], ["C", 0.1667, 0.3333, 0.4249], ["C", 0.3333, 0.6667, 0.4249], ["C", 0.3333, 0.1667, 0.4249], ["C", 0.5, 0.5, 0.4249], ["C", 0.6667, 0.8333, 0.4249], ["C", 0.5, 1.0, 0.4249], ["C", 0.6667, 0.3333, 0.4249], ["C", 0.8333, 0.6667, 0.4249], ["C", 0.8333, 0.1667, 0.4249], ["Si", 1.0, 0.5, 0.3831], ["Si", 0.1667, 0.8333, 0.3831], ["Si", 0.0, 0.0, 0.3831], ["Si", 0.1667, 0.3333, 0.3831], ["Si", 0.3333, 0.6667, 0.3831], ["Si", 0.3333, 0.1667, 0.3831], ["Si", 0.5, 0.5, 0.3831], ["Si", 0.6667, 0.8333, 0.3831], ["Si", 0.5, 1.0, 0.3831], ["Si", 0.6667, 0.3333, 0.3831], ["Si", 0.8333, 0.6667, 0.3831], ["Si", 0.8333, 0.1667, 0.3831], ["C", 0.1667, 0.6667, 0.3691], ["C", 0.3333, 0.0, 0.3691], ["C", 0.1667, 0.1667, 0.3691], ["C", 0.3333, 0.5, 0.3691], ["C", 0.5, 0.8333, 0.3691], ["C", 0.5, 0.3333, 0.3691], ["C", 0.6667, 0.6667, 0.3691], ["C", 0.8333, 0.0, 0.3691], ["C", 0.6667, 0.1667, 0.3691], ["C", 0.8333, 0.5, 0.3691], ["C", 0.0, 0.8333, 0.3691], ["C", 0.0, 0.3333, 0.3691], ["H", 0.1667, 0.6667, 0.3455], ["H", 0.3333, 0.0, 0.3455], ["H", 0.1667, 0.1667, 0.3455], ["H", 0.3333, 0.5, 0.3455], ["H", 0.5, 0.8333, 0.3455], ["H", 0.5, 0.3333, 0.3455], ["H", 0.6667, 0.6667, 0.3455], ["H", 0.8333, 0.0, 0.3455], ["H", 0.6667, 0.1667, 0.3455], ["H", 0.8333, 0.5, 0.3455], ["H", 0.0, 0.8333, 0.3455], ["H", 0.0, 0.3333, 0.3455], ["Si", 0.9983, 0.4966, 0.9984], ["Si", 0.165, 0.8268, 0.9988], ["Si", 0.0015, 0.9998, 0.9976], ["Si", 0.1659, 0.3317, 0.0025], ["Si", 0.331, 0.6614, 0.9997], ["Si", 0.3331, 0.1613, 0.001], ["Si", 0.5035, 0.5013, 0.0027], ["Si", 0.6663, 0.8293, 0.9996], ["Si", 0.5008, 0.9958, 0.9996], ["Si", 0.6661, 0.3334, 0.9986], ["Si", 0.8353, 0.6674, 0.9989], ["Si", 0.8323, 0.1651, 0.0009], ["C", 0.1654, 0.6624, 0.0133], ["C", 0.3333, 0.9947, 0.0131], ["C", 0.1668, 0.1639, 0.0141], ["C", 0.3337, 0.4988, 0.0147], ["C", 0.4991, 0.8294, 0.0132], ["C", 0.4995, 0.3306, 0.014], ["C", 0.6697, 0.6673, 0.0146], ["C", 0.8336, 0.9976, 0.0128], ["C", 0.6651, 0.1651, 0.0133], ["C", 0.8331, 0.4987, 0.0129], ["C", 0.0024, 0.8341, 0.0127], ["C", 0.9986, 0.3314, 0.0143], ["Si", 0.1661, 0.6658, 0.0552], ["Si", 0.3332, 0.9986, 0.0553], ["Si", 0.1662, 0.1655, 0.0557], ["Si", 0.3333, 0.5002, 0.0561], ["Si", 0.4996, 0.8325, 0.0553], ["Si", 0.5002, 0.3327, 0.0557], ["Si", 0.6678, 0.6672, 0.0558], ["Si", 0.8336, 0.9991, 0.0551], ["Si", 0.6662, 0.1666, 0.0553], ["Si", 0.8333, 0.4998, 0.0549], ["Si", 0.0005, 0.8338, 0.0548], ["Si", 0.9994, 0.3333, 0.0558], ["C", 0.1667, 0.5, 0.0694], ["C", 0.3333, 0.8333, 0.0694], ["C", 0.1667, 1.0, 0.0694], ["C", 0.3333, 0.3333, 0.0694], ["C", 0.5, 0.6667, 0.0694], ["C", 0.5, 0.1667, 0.0694], ["C", 0.6667, 0.5, 0.0694], ["C", 0.8333, 0.8333, 0.0694], ["C", 0.6667, 1.0, 0.0694], ["C", 0.8333, 0.3333, 0.0694], ["C", 0.0, 0.6667, 0.0694], ["C", 0.0, 0.1667, 0.0694], ["Si", 0.1667, 0.5, 0.1113], ["Si", 0.3333, 0.8333, 0.1113], ["Si", 0.1667, 1.0, 0.1113], ["Si", 0.3333, 0.3333, 0.1113], ["Si", 0.5, 0.6667, 0.1113], ["Si", 0.5, 0.1667, 0.1113], ["Si", 0.6667, 0.5, 0.1113], ["Si", 0.8333, 0.8333, 0.1113], ["Si", 0.6667, 1.0, 0.1113], ["Si", 0.8333, 0.3333, 0.1113], ["Si", 0.0, 0.6667, 0.1113], ["Si", 0.0, 0.1667, 0.1113], ["C", 0.1667, 0.6667, 0.1252], ["C", 0.3333, 0.0, 0.1252], ["C", 0.1667, 0.1667, 0.1252], ["C", 0.3333, 0.5, 0.1252], ["C", 0.5, 0.8333, 0.1252], ["C", 0.5, 0.3333, 0.1252], ["C", 0.6667, 0.6667, 0.1252], ["C", 0.8333, 0.0, 0.1252], ["C", 0.6667, 0.1667, 0.1252], ["C", 0.8333, 0.5, 0.1252], ["C", 0.0, 0.8333, 0.1252], ["C", 0.0, 0.3333, 0.1252], ["Si", 0.1667, 0.6667, 0.167], ["Si", 0.3333, 0.0, 0.167], ["Si", 0.1667, 0.1667, 0.167], ["Si", 0.3333, 0.5, 0.167], ["Si", 0.5, 0.8333, 0.167], ["Si", 0.5, 0.3333, 0.167], ["Si", 0.6667, 0.6667, 0.167], ["Si", 0.8333, 0.0, 0.167], ["Si", 0.6667, 0.1667, 0.167], ["Si", 0.8333, 0.5, 0.167], ["Si", 0.0, 0.8333, 0.167], ["Si", 0.0, 0.3333, 0.167], ["C", 1.0, 0.5, 0.1807], ["C", 0.1667, 0.8333, 0.1807], ["C", 0.0, 0.0, 0.1807], ["C", 0.1667, 0.3333, 0.1807], ["C", 0.3333, 0.6667, 0.1807], ["C", 0.3333, 0.1667, 0.1807], ["C", 0.5, 0.5, 0.1807], ["C", 0.6667, 0.8333, 0.1807], ["C", 0.5, 1.0, 0.1807], ["C", 0.6667, 0.3333, 0.1807], ["C", 0.8333, 0.6667, 0.1807], ["C", 0.8333, 0.1667, 0.1807], ["Si", 1.0, 0.5, 0.2226], ["Si", 0.1667, 0.8333, 0.2226], ["Si", 0.0, 0.0, 0.2226], ["Si", 0.1667, 0.3333, 0.2226], ["Si", 0.3333, 0.6667, 0.2226], ["Si", 0.3333, 0.1667, 0.2226], ["Si", 0.5, 0.5, 0.2226], ["Si", 0.6667, 0.8333, 0.2226], ["Si", 0.5, 1.0, 0.2226], ["Si", 0.6667, 0.3333, 0.2226], ["Si", 0.8333, 0.6667, 0.2226], ["Si", 0.8333, 0.1667, 0.2226], ["C", 0.1667, 0.6667, 0.2365], ["C", 0.3333, 0.0, 0.2365], ["C", 0.1667, 0.1667, 0.2365], ["C", 0.3333, 0.5, 0.2365], ["C", 0.5, 0.8333, 0.2365], ["C", 0.5, 0.3333, 0.2365], ["C", 0.6667, 0.6667, 0.2365], ["C", 0.8333, 0.0, 0.2365], ["C", 0.6667, 0.1667, 0.2365], ["C", 0.8333, 0.5, 0.2365], ["C", 0.0, 0.8333, 0.2365], ["C", 0.0, 0.3333, 0.2365], ["H", 0.1667, 0.6667, 0.2602], ["H", 0.3333, 0.0, 0.2602], ["H", 0.1667, 0.1667, 0.2602], ["H", 0.3333, 0.5, 0.2602], ["H", 0.5, 0.8333, 0.2602], ["H", 0.5, 0.3333, 0.2602], ["H", 0.6667, 0.6667, 0.2602], ["H", 0.8333, 0.0, 0.2602], ["H", 0.6667, 0.1667, 0.2602], ["H", 0.8333, 0.5, 0.2602], ["H", 0.0, 0.8333, 0.2602], ["H", 0.0, 0.3333, 0.2602], ["O", 0.3314, 0.8094, 0.9094], ["O", 0.1056, 0.3856, 0.9098], ["In", 0.9234, 0.3475, 0.8863], ["La", 0.8986, 0.9044, 0.7481], ["In", 0.8401, 0.8495, 0.6712], ["O", 0.0305, 0.8943, 0.8773], ["O", 0.9274, 0.0378, 0.828], ["La", 0.8375, 0.9491, 0.8758], ["In", 0.7906, 0.1575, 0.7312], ["O", 0.6058, 0.8735, 0.8469], ["O", 0.8385, 0.6757, 0.6425], ["O", 0.3302, 0.1526, 0.9644], ["In", 0.6626, 0.1705, 0.9386], ["In", 0.5429, 0.6437, 0.8599], ["O", 0.6576, 0.1289, 0.8157], ["La", 0.1327, 0.9814, 0.8245], ["O", 0.752, 0.321, 0.7508], ["In", 0.1531, 0.6115, 0.9325], ["O", 0.8384, 0.5098, 0.6936], ["In", 0.4946, 0.812, 0.9359], ["O", 0.5067, 0.5064, 0.9666], ["O", 0.9877, 0.3337, 0.7031], ["O", 0.6656, 0.8037, 0.7805], ["O", 0.2109, 0.5759, 0.8042], ["O", 0.4861, 0.413, 0.8585], ["In", 0.5117, 0.5572, 0.7271], ["O", 0.3298, 0.6583, 0.6409], ["O", 0.2929, 0.4216, 0.7534], ["O", 0.4512, 0.4463, 0.9107], ["O", 0.8531, 0.0144, 0.7033], ["O", 0.7524, 0.5683, 0.903], ["In", 0.4122, 0.6469, 0.7841], ["O", 0.6618, 0.1636, 0.6965], ["O", 0.9984, 0.4897, 0.9625], ["O", 0.7094, 0.613, 0.7504], ["O", 0.1884, 0.1949, 0.6969], ["In", 0.001, 0.1884, 0.9378], ["O", 0.3508, 0.5341, 0.6953], ["O", 0.506, 0.3751, 0.7027], ["In", 0.1844, 0.5205, 0.7221], ["O", 0.8685, 0.109, 0.7685], ["O", 0.3966, 0.1209, 0.8285], ["O", 0.1101, 0.0846, 0.7731], ["O", 0.4426, 0.2508, 0.769], ["O", 0.2324, 0.7438, 0.6981], ["O", 0.2739, 0.8887, 0.7804], ["In", 0.0054, 0.1795, 0.6738], ["O", 0.1578, 0.33, 0.6421], ["In", 0.5528, 0.2259, 0.7273], ["In", 0.5827, 0.3628, 0.8927], ["O", 0.654, 0.6875, 0.6929], ["O", 0.3941, 0.7056, 0.7418], ["La", 0.4816, 0.797, 0.674], ["O", 0.5083, 0.9897, 0.9625], ["O", 0.8299, 0.1683, 0.9645], ["O", 0.6765, 0.8425, 0.6418], ["O", 0.0386, 0.5852, 0.8904], ["O", 0.3307, 0.0588, 0.7222], ["O", 0.5056, 0.5067, 0.6409], ["O", 0.1668, 0.8176, 0.9624], ["In", 0.8175, 0.3216, 0.6691], ["O", 0.8087, 0.1342, 0.9063], ["O", 0.9694, 0.5921, 0.8313], ["In", 0.0982, 0.6872, 0.7922], ["O", 0.6671, 0.347, 0.6425], ["O", 0.6577, 0.8176, 0.963], ["In", 0.1736, 0.6145, 0.8516], ["In", 0.2662, 0.3493, 0.8784], ["In", 0.0321, 0.6728, 0.6729], ["In", 0.2617, 0.2078, 0.7418], ["In", 0.7961, 0.3587, 0.8257], ["O", 0.6572, 0.3294, 0.9624], ["O", 0.4927, 0.1423, 0.9068], ["In", 0.6661, 0.5142, 0.6694], ["O", 0.954, 0.7729, 0.7861], ["O", 0.2212, 0.2461, 0.833], ["In", 0.7293, 0.6496, 0.8004], ["O", 0.4733, 0.982, 0.6443], ["O", 0.3398, 0.1969, 0.641], ["La", 0.2112, 0.975, 0.9258], ["O", 0.0015, 0.8347, 0.6969], ["O", 0.1743, 0.1765, 0.91], ["O", 0.4964, 0.5559, 0.8106], ["O", 0.9907, 0.4989, 0.6432], ["In", 0.3346, 0.3684, 0.6683], ["O", 0.5474, 0.0293, 0.7498], ["O", 0.8377, 0.6783, 0.9635], ["In", 0.6717, 0.644, 0.9367], ["In", 0.8477, 0.5343, 0.7401], ["La", 0.472, 0.9896, 0.8629], ["In", 0.4782, 0.0856, 0.7887], ["In", 0.3369, 0.3313, 0.9454], ["O", 0.844, 0.1719, 0.6432], ["In", 0.7304, 0.9839, 0.8068], ["O", 0.3291, 0.6549, 0.9627], ["O", 0.0119, 0.0156, 0.961], ["O", 0.7287, 0.3184, 0.8698], ["La", 0.2528, 0.0119, 0.6736], ["O", 0.3212, 0.5585, 0.8654], ["O", 0.0607, 0.5906, 0.7494], ["In", 0.4481, 0.3364, 0.8154], ["O", 0.6219, 0.7652, 0.9036], ["O", 0.1679, 0.3356, 0.9661], ["O", 0.0085, 0.0102, 0.6434], ["O", 0.25, 0.8337, 0.8432], ["In", 0.9088, 0.6676, 0.871], ["O", 0.6762, 0.4331, 0.806], ["O", 0.1539, 0.8238, 0.6406], ["In", 0.3283, 0.8659, 0.7374], ["O", 0.9787, 0.342, 0.8408], ["O", 0.763, 0.7178, 0.8462], ["La", 0.0769, 0.277, 0.8003]]}, "definitions": "The barrier for holes is the channel's valence edge less the insulator's, and that for electrons is the insulator's conduction edge less the channel's. By our own rule, the glass's valence edge passes over one filled level for every 20 anions, which in oxides usually puts it 0.2 to 0.7 eV under the highest, and with nitrogen can put it further. Its conduction edge passes over up to as many empty levels that are spread over fewer than ten atoms.", "run_times": ["r²SCAN and HSE06 on the channel's crystal (8 atoms): 8 s on 16 vCPUs (Intel Xeon).", "melt, quench and vibrations of the glass with PET-MAD, 6 runs (110 atoms): 834 to 1,153 s each on 4 vCPUs (Intel Xeon).", "r²SCAN relaxation of the glass in the DFT code, 6 runs (110 atoms): 163 to 472 s each on 16 vCPUs (AMD EPYC, Intel Xeon).", "levels of the glass in the DFT code, once with HSE06 and twice with dielectric-dependent PBE0, 6 runs (110 atoms): 335 to 518 s each on 16 vCPUs (AMD EPYC).", "melt and quench of the insulator on the channel with PET-MAD, 10 runs (280 atoms): 1,301 to 2,198 s each on 16 vCPUs (AMD EPYC).", "r²SCAN relaxation of the stack in the DFT code, 10 runs (376 atoms): 198 to 679 s each on 16 vCPUs (AMD EPYC, Intel Xeon)."]}